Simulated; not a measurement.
{"formula": "NiAl", "space_group": "Pmmn", "property": "plasma frequency and Fermi velocity", "method": {"name": "r²SCAN", "program": "The DFT code and BoltzTraP2 26.3.1", "known_error": "In our tests on 28 metals, its plasma frequencies missed the measured ones by 13% in the median and were mostly too high, most of all in the magnets Fe and FeSn, at 1.7 and 2.6 times the measured."}, "notes": ["BoltzTraP2 interpolated the bands from 1728 irreducible k-points. The sums over the Fermi surface are at 300 K, without spin–orbit coupling. The plasma frequency is Drude's, unscreened. All electrons are taken to have one mean free path λ, which isn't calculated. Correlations that make electrons heavier are left out."], "structure": {"origin_choice": 2, "cell": {"a": 2.857, "b": 12.336, "c": 4.047}, "sites": [["Ni", "2a", 0.25, 0.25, 0.0933], ["Ni", "4e", 0.25, 0.0865, 0.5962], ["Al", "2b", 0.25, 0.75, 0.4068], ["Al", "4e", 0.25, 0.5889, 0.9037]], "relaxed_in": "r²SCAN", "starting_structure": "a calculated one from the Alexandria database"}, "values": {"plasma_frequency_eV": 5.45, "rms_fermi_velocity_1e5_m_per_s": 5.46, "resistivity_times_mean_free_path_1e-16_ohm_m2": 9.44, "lowest_plasma_frequency_eV": 5.19, "highest_plasma_frequency_eV": 5.88, "resistivity_times_mean_free_path_along_best_axis_1e-16_ohm_m2": 8.45, "resistivity_times_mean_free_path_along_worst_axis_1e-16_ohm_m2": 10.5}, "ground_state": {"method": "r²SCAN", "program": "dft", "energy_above_hull_meV_per_atom": 69, "magnetic_order": "none"}, "notes_on_the_results": {"notes": ["The plasma frequency is 5.88 eV along a, 5.27 along c and 5.19 along b, with a root mean square of 5.45. On their own k-mesh, these sums have 0.45 states per eV and atom at the Fermi level.", "The resistivity times λ is 8.45 × 10⁻¹⁶ Ω m² along a, 9.62 along b and 10.5 along c, with a harmonic mean of 9.44.", "The remaining notes are on the crystal's structure and ground state.", "The crystal lies 69 meV per atom above another structure of this formula, a measured one (COD 9008802) in space group Pm-3m."]}, "run_times": {"this_property": ["r²SCAN single point with band energies, 8 runs (12 atoms, 336 k-points): from 7 s (bands at 108 k-points) to 19 s (bands at 864 k-points) on 16 vCPUs, summing to 85 s.", "BoltzTraP2, band interpolation and Boltzmann transport, 4 runs (12 atoms, 8 bands): from 9 s (108 irreducible k-points) to 28 s (1,728 irreducible k-points) on 4 vCPUs (AMD EPYC), summing to 59 s.", "Together these used 27 vCPU-minutes."]}}